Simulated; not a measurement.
{"formula": "RbK3Na2As2", "space_group": "P3m1", "property": "spin–orbit splittings at the band edges", "method": {"name": "r²SCAN with spin–orbit coupling", "program": "dft", "known_error": "In our tests on 11 semiconductors with no atom heavier than tellurium, r²SCAN's split-off energies were typically 5% under the measured ones (in Carrier and Wei, arXiv:cond-mat/0403409), while its gaps are usually too narrow, and its spin splittings have had only one test against measurement (Sakano et al., arXiv:1205.3005)."}, "notes": ["The bands, and so the gap, were made self-consistent with spin–orbit coupling, with no atom moved."], "caution": "The crystal's structure or ground state is in some doubt; see the notes after the results.", "structure": {"cell": {"a": 5.318, "c": 10.624}, "sites": [["Rb", "1a", 0, 0, 0], ["K", "1a", 0, 0, 0.3307], ["K", "1b", "1/3", "2/3", 0.498], ["K", "1b", "1/3", "2/3", 0.8243], ["Na", "1c", "2/3", "1/3", 0.1746], ["Na", "1c", "2/3", "1/3", 0.6577], ["As", "1a", 0, 0, 0.66], ["As", "1b", "1/3", "2/3", 0.1708]], "relaxed_in": "r²SCAN+rVV10", "starting_structure": "a calculated one from the Open Quantum Materials Database"}, "values": {"r²SCAN_gap_without_the_coupling_eV": 0.63, "r²SCAN_gap_with_the_coupling_eV": 0.55, "valence_top_at": "Γ", "conduction_bottom_at": "Γ", "valence_spin_splitting_meV": 0, "valence_spin_splitting_coefficient_α_eV_Å": "under 0.05", "conduction_spin_splitting_meV": 0, "conduction_spin_splitting_coefficient_α_eV_Å": "under 0.05"}, "ground_state": {"method": "r²SCAN+rVV10", "program": "dft", "energy_above_hull_meV_per_atom": 3, "magnetic_order": "none"}, "notes_on_the_results": {"notes": ["Without the coupling, neither edge is a threefold level that lies clear of the other bands, so no split-off energy is given.", "Spins at the valence edge: the band's two branches lie within 1 meV of each other. Near Γ they have no splitting that is linear in k, or one with a coefficient under 0.05 eV Å.", "Spins at the conduction edge: the band's two branches lie within 1 meV of each other. Near Γ they have no splitting that is linear in k, or one with a coefficient under 0.05 eV Å. The fit gives about 0.018, which is too small to be resolved here.", "The remaining notes are on the crystal's structure and ground state.", "At its size, the gap in r²SCAN+rVV10 is typically 20 to 40% too narrow, by our tests, and can be under half the real one."]}, "run_times": {"this_property": ["r²SCAN single point, 2 runs (8 atoms): 10 s (196 k-points) and 12 s (75 k-points) on 4 vCPUs (Intel Xeon).", "r²SCAN single point with band energies, 2 runs (8 atoms, 108 k-points): 10 s (bands at 4 k-points) and 23 s (bands at 81 k-points) on 4 vCPUs.", "r²SCAN+SOC single point with band energies (8 atoms, 75 k-points, with a search for the band edges over many further k-points): 20 s on 16 vCPUs (AMD EPYC).", "Together these used 9.0 vCPU-minutes."]}}